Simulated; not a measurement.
{"material": "amorphous La₀.₅Ta₀.₅O₁.₂₂N₀.₅₂ on 4H-SiC", "family": "amorphous insulators on GaN and silicon carbide", "design": {"channel": "4H-SiC", "host": "Ta", "guest": "La", "share": 0.5, "nitrogen": 0.3}, "what": "one periodic stack of amorphous La₀.₅Ta₀.₅O₁.₂₂N₀.₅₂ and 4H-SiC(0001), with two interfaces", "formula": "La16Ta16C120H24N20O46Si120", "method": "Quenched from the melt with the learned potential PET-MAD, and partly relaxed in r²SCAN with the channel's inner planes held. The barriers use this stack's line-up, HSE06 edges for the channel, and dielectric-dependent PBE0 edges for the vibrating glass. The channel is two mirrored halves, whose backs are capped with hydrogen and face each other across a gap.", "check_against_measurements": {"summary": "Barriers for holes were compared with 18 photoemission values from three groups, mostly of simple oxides on GaN. A change of insulator within one group's values was 0.63 eV off, against 1.03 eV for predicting no change, but among the metal oxides alone it was hardly better than predicting no change. Barriers for electrons failed the same check (1.6 eV off, no better than no change), and oxynitrides, the interface's own dipole and the other properties are unchecked.", "properties": {"barrier for holes": {"bar": "missed, with an error in a change of 0.63 eV, where 0.5 was allowed and predicting no change gives 1.03", "least_change_taken_as_resolved": "0.65 eV"}}, "failed": {"barrier for electrons": "an error in a change of 1.63 eV, against a bar of 0.50 and 1.60 for predicting no change"}}, "known_limit": "Against 12 measured cases on GaN and SiC, ten of this method's conduction edges were within about 0.8 eV, as often high as low. MgO's was about 3 eV too low, and that of an oxide of Al and Ti 1.5 eV too high. So a change in the barrier for electrons between insulators was no better than predicting none.", "caveats": ["By our own rule, a cell is partly crystallised if its cations' strongest Bragg peak is over half a perfect crystal's. Glassy ones have 0.15 to 0.4 of it, and some lie between.", "The hybrid's gaps of these glasses can miss those of real films by about 2 eV either way. Silica's is 9.9 eV against a measured 8.9 (Afanas'ev and Stesmans, 2000), and MgO's barriers on GaN are 2.3 eV for holes and 0.1 for electrons, against a measured 1.2 and 2.8 (Supardan and colleagues, 2019)."], "quench_ps": 13.8, "partly_crystallised": false, "strongest_bragg_peak_of_the_cations": 0.278, "barriers_ev": {"electrons": 0.315, "holes": 0.8}, "r2scan_gap_at_one_k_point_ev": 1.536, "largest_force_left_ev_angstrom": 0.131, "structure_from_learned_potential": {"lattice_angstrom": [[9.228, 5.328, 0.0], [-9.228, 5.328, 0.0], [0.0, 0.0, 44.719]], "sites_fractional": [["Si", 0.9928, 0.4987, 0.6127], ["Si", 0.1615, 0.8299, 0.6148], ["Si", 0.9979, 0.9976, 0.6116], ["Si", 0.1609, 0.3319, 0.6138], ["Si", 0.3246, 0.6627, 0.6139], ["Si", 0.3295, 0.1685, 0.614], ["Si", 0.4983, 0.5065, 0.6126], ["Si", 0.6695, 0.8398, 0.6157], ["Si", 0.4937, 0.9991, 0.6167], ["Si", 0.6634, 0.3339, 0.6134], ["Si", 0.825, 0.6648, 0.6108], ["Si", 0.8323, 0.1687, 0.6086], ["C", 0.1616, 0.6655, 0.599], ["C", 0.3293, 0.0003, 0.6007], ["C", 0.1644, 0.1673, 0.5988], ["C", 0.3283, 0.4987, 0.5993], ["C", 0.4962, 0.8334, 0.6011], ["C", 0.4975, 0.3352, 0.5995], ["C", 0.6628, 0.6713, 0.598], ["C", 0.8327, 0.0013, 0.5978], ["C", 0.6605, 0.1656, 0.6], ["C", 0.8272, 0.4979, 0.5981], ["C", 0.9967, 0.8302, 0.5984], ["C", 0.9992, 0.3363, 0.5978], ["Si", 0.166, 0.6668, 0.5569], ["Si", 0.3327, 0.9997, 0.5576], ["Si", 0.1667, 0.1671, 0.5567], ["Si", 0.3324, 0.4998, 0.5569], ["Si", 0.4993, 0.8334, 0.558], ["Si", 0.4995, 0.3336, 0.5569], ["Si", 0.6657, 0.668, 0.5564], ["Si", 0.833, 0.0, 0.5561], ["Si", 0.6653, 0.1661, 0.5569], ["Si", 0.8321, 0.4994, 0.5563], ["Si", 0.9999, 0.8327, 0.5565], ["Si", 0.0003, 0.3338, 0.556], ["C", 0.1667, 0.5, 0.5425], ["C", 0.3333, 0.8333, 0.5425], ["C", 0.1667, 1.0, 0.5425], ["C", 0.3333, 0.3333, 0.5425], ["C", 0.5, 0.6667, 0.5425], ["C", 0.5, 0.1667, 0.5425], ["C", 0.6667, 0.5, 0.5425], ["C", 0.8333, 0.8333, 0.5425], ["C", 0.6667, 1.0, 0.5425], ["C", 0.8333, 0.3333, 0.5425], ["C", 0.0, 0.6667, 0.5425], ["C", 0.0, 0.1667, 0.5425], ["Si", 0.1667, 0.5, 0.5002], ["Si", 0.3333, 0.8333, 0.5002], ["Si", 0.1667, 1.0, 0.5002], ["Si", 0.3333, 0.3333, 0.5002], ["Si", 0.5, 0.6667, 0.5002], ["Si", 0.5, 0.1667, 0.5002], ["Si", 0.6667, 0.5, 0.5002], ["Si", 0.8333, 0.8333, 0.5002], ["Si", 0.6667, 1.0, 0.5002], ["Si", 0.8333, 0.3333, 0.5002], ["Si", 0.0, 0.6667, 0.5002], ["Si", 0.0, 0.1667, 0.5002], ["C", 0.1667, 0.6667, 0.4861], ["C", 0.3333, 0.0, 0.4861], ["C", 0.1667, 0.1667, 0.4861], ["C", 0.3333, 0.5, 0.4861], ["C", 0.5, 0.8333, 0.4861], ["C", 0.5, 0.3333, 0.4861], ["C", 0.6667, 0.6667, 0.4861], ["C", 0.8333, 0.0, 0.4861], ["C", 0.6667, 0.1667, 0.4861], ["C", 0.8333, 0.5, 0.4861], ["C", 0.0, 0.8333, 0.4861], ["C", 0.0, 0.3333, 0.4861], ["Si", 0.1667, 0.6667, 0.4439], ["Si", 0.3333, 0.0, 0.4439], ["Si", 0.1667, 0.1667, 0.4439], ["Si", 0.3333, 0.5, 0.4439], ["Si", 0.5, 0.8333, 0.4439], ["Si", 0.5, 0.3333, 0.4439], ["Si", 0.6667, 0.6667, 0.4439], ["Si", 0.8333, 0.0, 0.4439], ["Si", 0.6667, 0.1667, 0.4439], ["Si", 0.8333, 0.5, 0.4439], ["Si", 0.0, 0.8333, 0.4439], ["Si", 0.0, 0.3333, 0.4439], ["C", 1.0, 0.5, 0.4299], ["C", 0.1667, 0.8333, 0.4299], ["C", 0.0, 0.0, 0.4299], ["C", 0.1667, 0.3333, 0.4299], ["C", 0.3333, 0.6667, 0.4299], ["C", 0.3333, 0.1667, 0.4299], ["C", 0.5, 0.5, 0.4299], ["C", 0.6667, 0.8333, 0.4299], ["C", 0.5, 1.0, 0.4299], ["C", 0.6667, 0.3333, 0.4299], ["C", 0.8333, 0.6667, 0.4299], ["C", 0.8333, 0.1667, 0.4299], ["Si", 1.0, 0.5, 0.3876], ["Si", 0.1667, 0.8333, 0.3876], ["Si", 0.0, 0.0, 0.3876], ["Si", 0.1667, 0.3333, 0.3876], ["Si", 0.3333, 0.6667, 0.3876], ["Si", 0.3333, 0.1667, 0.3876], ["Si", 0.5, 0.5, 0.3876], ["Si", 0.6667, 0.8333, 0.3876], ["Si", 0.5, 1.0, 0.3876], ["Si", 0.6667, 0.3333, 0.3876], ["Si", 0.8333, 0.6667, 0.3876], ["Si", 0.8333, 0.1667, 0.3876], ["C", 0.1667, 0.6667, 0.3735], ["C", 0.3333, 0.0, 0.3735], ["C", 0.1667, 0.1667, 0.3735], ["C", 0.3333, 0.5, 0.3735], ["C", 0.5, 0.8333, 0.3735], ["C", 0.5, 0.3333, 0.3735], ["C", 0.6667, 0.6667, 0.3735], ["C", 0.8333, 0.0, 0.3735], ["C", 0.6667, 0.1667, 0.3735], ["C", 0.8333, 0.5, 0.3735], ["C", 0.0, 0.8333, 0.3735], ["C", 0.0, 0.3333, 0.3735], ["H", 0.1667, 0.6667, 0.3496], ["H", 0.3333, 0.0, 0.3496], ["H", 0.1667, 0.1667, 0.3496], ["H", 0.3333, 0.5, 0.3496], ["H", 0.5, 0.8333, 0.3496], ["H", 0.5, 0.3333, 0.3496], ["H", 0.6667, 0.6667, 0.3496], ["H", 0.8333, 0.0, 0.3496], ["H", 0.6667, 0.1667, 0.3496], ["H", 0.8333, 0.5, 0.3496], ["H", 0.0, 0.8333, 0.3496], ["H", 0.0, 0.3333, 0.3496], ["Si", 0.0006, 0.5009, 0.9974], ["Si", 0.1734, 0.8422, 0.997], ["Si", 0.0031, 0.9994, 0.001], ["Si", 0.1717, 0.3332, 0.9995], ["Si", 0.3349, 0.6632, 0.996], ["Si", 0.3375, 0.1666, 0.999], ["Si", 0.5035, 0.5016, 0.0008], ["Si", 0.6692, 0.8347, 0.0079], ["Si", 0.5039, 0.0031, 0.001], ["Si", 0.6701, 0.3372, 0.0024], ["Si", 0.8425, 0.6706, 0.0008], ["Si", 0.8387, 0.1747, 0.9965], ["C", 0.1702, 0.6699, 0.0107], ["C", 0.3375, 0.0018, 0.0143], ["C", 0.1698, 0.1664, 0.0139], ["C", 0.3363, 0.5017, 0.0138], ["C", 0.5, 0.8318, 0.0131], ["C", 0.5011, 0.3346, 0.0143], ["C", 0.6716, 0.6685, 0.0145], ["C", 0.8358, 0.0046, 0.0128], ["C", 0.6721, 0.1684, 0.0139], ["C", 0.8386, 0.5029, 0.0148], ["C", 0.0069, 0.8365, 0.0146], ["C", 0.0041, 0.3358, 0.0127], ["Si", 0.167, 0.667, 0.0546], ["Si", 0.3333, 0.0002, 0.0561], ["Si", 0.1678, 0.1667, 0.0561], ["Si", 0.3329, 0.5001, 0.0559], ["Si", 0.4984, 0.8322, 0.0567], ["Si", 0.4992, 0.3329, 0.0564], ["Si", 0.6673, 0.6662, 0.0573], ["Si", 0.8344, 0.0021, 0.0567], ["Si", 0.6682, 0.1673, 0.0562], ["Si", 0.8353, 0.5007, 0.0565], ["Si", 0.0024, 0.8339, 0.0563], ["Si", 0.0005, 0.3342, 0.0554], ["C", 0.1667, 0.5, 0.0703], ["C", 0.3333, 0.8333, 0.0703], ["C", 0.1667, 1.0, 0.0703], ["C", 0.3333, 0.3333, 0.0703], ["C", 0.5, 0.6667, 0.0703], ["C", 0.5, 0.1667, 0.0703], ["C", 0.6667, 0.5, 0.0703], ["C", 0.8333, 0.8333, 0.0703], ["C", 0.6667, 1.0, 0.0703], ["C", 0.8333, 0.3333, 0.0703], ["C", 0.0, 0.6667, 0.0703], ["C", 0.0, 0.1667, 0.0703], ["Si", 0.1667, 0.5, 0.1126], ["Si", 0.3333, 0.8333, 0.1126], ["Si", 0.1667, 1.0, 0.1126], ["Si", 0.3333, 0.3333, 0.1126], ["Si", 0.5, 0.6667, 0.1126], ["Si", 0.5, 0.1667, 0.1126], ["Si", 0.6667, 0.5, 0.1126], ["Si", 0.8333, 0.8333, 0.1126], ["Si", 0.6667, 1.0, 0.1126], ["Si", 0.8333, 0.3333, 0.1126], ["Si", 0.0, 0.6667, 0.1126], ["Si", 0.0, 0.1667, 0.1126], ["C", 0.1667, 0.6667, 0.1267], ["C", 0.3333, 0.0, 0.1267], ["C", 0.1667, 0.1667, 0.1267], ["C", 0.3333, 0.5, 0.1267], ["C", 0.5, 0.8333, 0.1267], ["C", 0.5, 0.3333, 0.1267], ["C", 0.6667, 0.6667, 0.1267], ["C", 0.8333, 0.0, 0.1267], ["C", 0.6667, 0.1667, 0.1267], ["C", 0.8333, 0.5, 0.1267], ["C", 0.0, 0.8333, 0.1267], ["C", 0.0, 0.3333, 0.1267], ["Si", 0.1667, 0.6667, 0.1689], ["Si", 0.3333, 0.0, 0.1689], ["Si", 0.1667, 0.1667, 0.1689], ["Si", 0.3333, 0.5, 0.1689], ["Si", 0.5, 0.8333, 0.1689], ["Si", 0.5, 0.3333, 0.1689], ["Si", 0.6667, 0.6667, 0.1689], ["Si", 0.8333, 0.0, 0.1689], ["Si", 0.6667, 0.1667, 0.1689], ["Si", 0.8333, 0.5, 0.1689], ["Si", 0.0, 0.8333, 0.1689], ["Si", 0.0, 0.3333, 0.1689], ["C", 1.0, 0.5, 0.1829], ["C", 0.1667, 0.8333, 0.1829], ["C", 0.0, 0.0, 0.1829], ["C", 0.1667, 0.3333, 0.1829], ["C", 0.3333, 0.6667, 0.1829], ["C", 0.3333, 0.1667, 0.1829], ["C", 0.5, 0.5, 0.1829], ["C", 0.6667, 0.8333, 0.1829], ["C", 0.5, 1.0, 0.1829], ["C", 0.6667, 0.3333, 0.1829], ["C", 0.8333, 0.6667, 0.1829], ["C", 0.8333, 0.1667, 0.1829], ["Si", 1.0, 0.5, 0.2252], ["Si", 0.1667, 0.8333, 0.2252], ["Si", 0.0, 0.0, 0.2252], ["Si", 0.1667, 0.3333, 0.2252], ["Si", 0.3333, 0.6667, 0.2252], ["Si", 0.3333, 0.1667, 0.2252], ["Si", 0.5, 0.5, 0.2252], ["Si", 0.6667, 0.8333, 0.2252], ["Si", 0.5, 1.0, 0.2252], ["Si", 0.6667, 0.3333, 0.2252], ["Si", 0.8333, 0.6667, 0.2252], ["Si", 0.8333, 0.1667, 0.2252], ["C", 0.1667, 0.6667, 0.2393], ["C", 0.3333, 0.0, 0.2393], ["C", 0.1667, 0.1667, 0.2393], ["C", 0.3333, 0.5, 0.2393], ["C", 0.5, 0.8333, 0.2393], ["C", 0.5, 0.3333, 0.2393], ["C", 0.6667, 0.6667, 0.2393], ["C", 0.8333, 0.0, 0.2393], ["C", 0.6667, 0.1667, 0.2393], ["C", 0.8333, 0.5, 0.2393], ["C", 0.0, 0.8333, 0.2393], ["C", 0.0, 0.3333, 0.2393], ["H", 0.1667, 0.6667, 0.2632], ["H", 0.3333, 0.0, 0.2632], ["H", 0.1667, 0.1667, 0.2632], ["H", 0.3333, 0.5, 0.2632], ["H", 0.5, 0.8333, 0.2632], ["H", 0.5, 0.3333, 0.2632], ["H", 0.6667, 0.6667, 0.2632], ["H", 0.8333, 0.0, 0.2632], ["H", 0.6667, 0.1667, 0.2632], ["H", 0.8333, 0.5, 0.2632], ["H", 0.0, 0.8333, 0.2632], ["H", 0.0, 0.3333, 0.2632], ["O", 0.5122, 0.3374, 0.8053], ["O", 0.4908, 0.0046, 0.6532], ["O", 0.5083, 0.1416, 0.8552], ["N", 0.5945, 0.1905, 0.9149], ["O", 0.9086, 0.0793, 0.7478], ["N", 0.8538, 0.1945, 0.9577], ["Ta", 0.7767, 0.3249, 0.9329], ["Ta", 0.9453, 0.3727, 0.8576], ["O", 0.9757, 0.4818, 0.6483], ["N", 0.3036, 0.1355, 0.7473], ["La", 0.1401, 0.6658, 0.923], ["O", 0.0341, 0.1058, 0.913], ["O", 0.9871, 0.4935, 0.9604], ["N", 0.9012, 0.2944, 0.8998], ["O", 0.3273, 0.1824, 0.651], ["N", 0.7955, 0.5758, 0.7019], ["N", 0.646, 0.0067, 0.7735], ["Ta", 0.1109, 0.981, 0.9333], ["O", 0.7676, 0.6364, 0.8637], ["O", 0.3824, 0.8957, 0.7406], ["O", 0.6065, 0.5203, 0.7534], ["O", 0.504, 0.5516, 0.8392], ["La", 0.9808, 0.8123, 0.6824], ["Ta", 0.0774, 0.0561, 0.7407], ["Ta", 0.7705, 0.162, 0.7404], ["La", 0.1116, 0.4572, 0.7722], ["O", 0.9916, 0.9923, 0.9648], ["O", 0.3151, 0.7168, 0.7904], ["La", 0.4983, 0.8078, 0.6805], ["La", 0.6388, 0.02, 0.8842], ["O", 0.5023, 0.9973, 0.9648], ["La", 0.1782, 0.8347, 0.7751], ["N", 0.365, 0.8971, 0.9031], ["N", 0.6916, 0.8667, 0.6532], ["N", 0.3422, 0.6527, 0.9574], ["O", 0.7954, 0.1637, 0.8426], ["N", 0.1074, 0.1037, 0.6985], ["O", 0.0041, 0.5906, 0.7963], ["Ta", 0.9003, 0.6269, 0.829], ["O", 0.6495, 0.2514, 0.7398], ["La", 0.4651, 0.1156, 0.7068], ["O", 0.9193, 0.288, 0.7122], ["O", 0.3277, 0.0558, 0.8064], ["La", 0.738, 0.6727, 0.9234], ["O", 0.8485, 0.6797, 0.9654], ["La", 0.3126, 0.6137, 0.8406], ["Ta", 0.6783, 0.7613, 0.8553], ["N", 0.4778, 0.6846, 0.7308], ["O", 0.5647, 0.7205, 0.7904], ["O", 0.0745, 0.8111, 0.8316], ["Ta", 0.4283, 0.4846, 0.734], ["N", 0.3448, 0.4194, 0.7747], ["O", 0.7931, 0.4847, 0.9111], ["O", 0.8033, 0.6494, 0.647], ["O", 0.5126, 0.5131, 0.9646], ["Ta", 0.6498, 0.4848, 0.6738], ["O", 0.6573, 0.0391, 0.7069], ["N", 0.1797, 0.8694, 0.9582], ["O", 0.5073, 0.5186, 0.6493], ["O", 0.8641, 0.292, 0.776], ["O", 0.6608, 0.3377, 0.6511], ["O", 0.024, 0.8291, 0.9068], ["N", 0.6999, 0.8334, 0.8934], ["O", 0.0945, 0.5744, 0.8668], ["Ta", 0.4857, 0.8168, 0.7635], ["O", 0.0807, 0.5926, 0.7371], ["O", 0.189, 0.4467, 0.9105], ["O", 0.9921, 0.9892, 0.6475], ["La", 0.1094, 0.5132, 0.6879], ["N", 0.1845, 0.3301, 0.9611], ["Ta", 0.3476, 0.4933, 0.9385], ["La", 0.8758, 0.1023, 0.6725], ["O", 0.3396, 0.1563, 0.9626], ["O", 0.0811, 0.375, 0.8278], ["La", 0.8796, 0.0749, 0.804], ["La", 0.6231, 0.1903, 0.8095], ["Ta", 0.258, 0.2753, 0.6796], ["O", 0.6772, 0.342, 0.9666], ["O", 0.2809, 0.0972, 0.9082], ["La", 0.5863, 0.3789, 0.8754], ["O", 0.8392, 0.9031, 0.8358], ["N", 0.8045, 0.418, 0.8426], ["O", 0.2415, 0.4049, 0.712], ["O", 0.1125, 0.124, 0.7874], ["La", 0.8299, 0.5277, 0.7504], ["Ta", 0.3177, 0.211, 0.7851], ["Ta", 0.4127, 0.0432, 0.9326], ["O", 0.3072, 0.6493, 0.6503], ["La", 0.2588, 0.9735, 0.862], ["O", 0.5264, 0.8207, 0.848], ["Ta", 0.0234, 0.2569, 0.9299], ["Ta", 0.5664, 0.5463, 0.7964], ["N", 0.0136, 0.8608, 0.7406], ["O", 0.151, 0.819, 0.651], ["N", 0.1486, 0.3213, 0.6523], ["N", 0.4697, 0.3744, 0.7], ["O", 0.4818, 0.5016, 0.9071], ["N", 0.772, 0.6286, 0.8004]]}, "structure_after_r2scan": {"lattice_angstrom": [[9.228, 5.328, 0.0], [-9.228, 5.328, 0.0], [0.0, 0.0, 44.719]], "sites_fractional": [["Si", 0.9934, 0.4992, 0.6132], ["Si", 0.1629, 0.8288, 0.6144], ["Si", 0.0, 0.9957, 0.6117], ["Si", 0.1616, 0.3288, 0.6143], ["Si", 0.3246, 0.6609, 0.6143], ["Si", 0.3308, 0.1675, 0.6134], ["Si", 0.4984, 0.5049, 0.6127], ["Si", 0.6679, 0.8384, 0.6159], ["Si", 0.4912, 0.9965, 0.6164], ["Si", 0.6641, 0.3345, 0.6132], ["Si", 0.8253, 0.6644, 0.6106], ["Si", 0.8305, 0.1668, 0.6037], ["C", 0.1622, 0.6639, 0.599], ["C", 0.3295, 0.9994, 0.6002], ["C", 0.1647, 0.1655, 0.5987], ["C", 0.3279, 0.4967, 0.5995], ["C", 0.4957, 0.832, 0.6011], ["C", 0.4984, 0.3346, 0.5993], ["C", 0.6629, 0.6708, 0.5982], ["C", 0.8332, 0.0008, 0.5982], ["C", 0.6606, 0.1644, 0.6002], ["C", 0.8284, 0.4979, 0.5981], ["C", 0.9971, 0.829, 0.5983], ["C", 0.9984, 0.3342, 0.5985], ["Si", 0.1659, 0.6667, 0.5571], ["Si", 0.3322, 0.999, 0.5575], ["Si", 0.1671, 0.1667, 0.5568], ["Si", 0.3325, 0.4993, 0.5572], ["Si", 0.4985, 0.8323, 0.558], ["Si", 0.4998, 0.3341, 0.557], ["Si", 0.6652, 0.6676, 0.5566], ["Si", 0.8333, 0.9993, 0.5556], ["Si", 0.6644, 0.1659, 0.5561], ["Si", 0.8324, 0.5, 0.5564], ["Si", 0.0003, 0.8324, 0.5565], ["Si", 0.0011, 0.3342, 0.5557], ["C", 0.1667, 0.5, 0.5425], ["C", 0.3333, 0.8333, 0.5425], ["C", 0.1667, 1.0, 0.5425], ["C", 0.3333, 0.3333, 0.5425], ["C", 0.5, 0.6667, 0.5425], ["C", 0.5, 0.1667, 0.5425], ["C", 0.6667, 0.5, 0.5425], ["C", 0.8333, 0.8333, 0.5425], ["C", 0.6667, 1.0, 0.5425], ["C", 0.8333, 0.3333, 0.5425], ["C", 0.0, 0.6667, 0.5425], ["C", 0.0, 0.1667, 0.5425], ["Si", 0.1667, 0.5, 0.5002], ["Si", 0.3333, 0.8333, 0.5002], ["Si", 0.1667, 1.0, 0.5002], ["Si", 0.3333, 0.3333, 0.5002], ["Si", 0.5, 0.6667, 0.5002], ["Si", 0.5, 0.1667, 0.5002], ["Si", 0.6667, 0.5, 0.5002], ["Si", 0.8333, 0.8333, 0.5002], ["Si", 0.6667, 1.0, 0.5002], ["Si", 0.8333, 0.3333, 0.5002], ["Si", 0.0, 0.6667, 0.5002], ["Si", 0.0, 0.1667, 0.5002], ["C", 0.1667, 0.6667, 0.4861], ["C", 0.3333, 0.0, 0.4861], ["C", 0.1667, 0.1667, 0.4861], ["C", 0.3333, 0.5, 0.4861], ["C", 0.5, 0.8333, 0.4861], ["C", 0.5, 0.3333, 0.4861], ["C", 0.6667, 0.6667, 0.4861], ["C", 0.8333, 0.0, 0.4861], ["C", 0.6667, 0.1667, 0.4861], ["C", 0.8333, 0.5, 0.4861], ["C", 0.0, 0.8333, 0.4861], ["C", 0.0, 0.3333, 0.4861], ["Si", 0.1667, 0.6667, 0.4439], ["Si", 0.3333, 0.0, 0.4439], ["Si", 0.1667, 0.1667, 0.4439], ["Si", 0.3333, 0.5, 0.4439], ["Si", 0.5, 0.8333, 0.4439], ["Si", 0.5, 0.3333, 0.4439], ["Si", 0.6667, 0.6667, 0.4439], ["Si", 0.8333, 0.0, 0.4439], ["Si", 0.6667, 0.1667, 0.4439], ["Si", 0.8333, 0.5, 0.4439], ["Si", 0.0, 0.8333, 0.4439], ["Si", 0.0, 0.3333, 0.4439], ["C", 1.0, 0.5, 0.4299], ["C", 0.1667, 0.8333, 0.4299], ["C", 0.0, 0.0, 0.4299], ["C", 0.1667, 0.3333, 0.4299], ["C", 0.3333, 0.6667, 0.4299], ["C", 0.3333, 0.1667, 0.4299], ["C", 0.5, 0.5, 0.4299], ["C", 0.6667, 0.8333, 0.4299], ["C", 0.5, 1.0, 0.4299], ["C", 0.6667, 0.3333, 0.4299], ["C", 0.8333, 0.6667, 0.4299], ["C", 0.8333, 0.1667, 0.4299], ["Si", 1.0, 0.5, 0.3876], ["Si", 0.1667, 0.8333, 0.3876], ["Si", 0.0, 0.0, 0.3876], ["Si", 0.1667, 0.3333, 0.3876], ["Si", 0.3333, 0.6667, 0.3876], ["Si", 0.3333, 0.1667, 0.3876], ["Si", 0.5, 0.5, 0.3876], ["Si", 0.6667, 0.8333, 0.3876], ["Si", 0.5, 1.0, 0.3876], ["Si", 0.6667, 0.3333, 0.3876], ["Si", 0.8333, 0.6667, 0.3876], ["Si", 0.8333, 0.1667, 0.3876], ["C", 0.1667, 0.6667, 0.3735], ["C", 0.3333, 0.0, 0.3735], ["C", 0.1667, 0.1667, 0.3735], ["C", 0.3333, 0.5, 0.3735], ["C", 0.5, 0.8333, 0.3735], ["C", 0.5, 0.3333, 0.3735], ["C", 0.6667, 0.6667, 0.3735], ["C", 0.8333, 0.0, 0.3735], ["C", 0.6667, 0.1667, 0.3735], ["C", 0.8333, 0.5, 0.3735], ["C", 0.0, 0.8333, 0.3735], ["C", 0.0, 0.3333, 0.3735], ["H", 0.1667, 0.6667, 0.3496], ["H", 0.3333, 0.0, 0.3496], ["H", 0.1667, 0.1667, 0.3496], ["H", 0.3333, 0.5, 0.3496], ["H", 0.5, 0.8333, 0.3496], ["H", 0.5, 0.3333, 0.3496], ["H", 0.6667, 0.6667, 0.3496], ["H", 0.8333, 0.0, 0.3496], ["H", 0.6667, 0.1667, 0.3496], ["H", 0.8333, 0.5, 0.3496], ["H", 0.0, 0.8333, 0.3496], ["H", 0.0, 0.3333, 0.3496], ["Si", 0.9999, 0.4991, 0.9977], ["Si", 0.1734, 0.8398, 0.9971], ["Si", 0.0026, 0.9981, 0.0013], ["Si", 0.1717, 0.3321, 0.9994], ["Si", 0.3346, 0.6624, 0.9962], ["Si", 0.3361, 0.1641, 0.9988], ["Si", 0.5028, 0.5002, 0.0008], ["Si", 0.6687, 0.8337, 0.0077], ["Si", 0.5035, 0.0014, 0.0009], ["Si", 0.6691, 0.3352, 0.002], ["Si", 0.8418, 0.6694, 0.0008], ["Si", 0.8388, 0.1732, 0.9967], ["C", 0.1694, 0.6681, 0.0109], ["C", 0.3375, 0.0004, 0.0143], ["C", 0.1694, 0.1654, 0.014], ["C", 0.3361, 0.5005, 0.014], ["C", 0.4997, 0.8309, 0.0134], ["C", 0.5006, 0.333, 0.0141], ["C", 0.671, 0.6674, 0.0145], ["C", 0.8356, 0.0034, 0.013], ["C", 0.6714, 0.1672, 0.0138], ["C", 0.8371, 0.5011, 0.0146], ["C", 0.0063, 0.8352, 0.0146], ["C", 0.0042, 0.3347, 0.0129], ["Si", 0.1669, 0.6666, 0.0546], ["Si", 0.3334, 0.0001, 0.056], ["Si", 0.1678, 0.1665, 0.056], ["Si", 0.3328, 0.4998, 0.0559], ["Si", 0.4985, 0.832, 0.0567], ["Si", 0.4989, 0.3324, 0.0562], ["Si", 0.6671, 0.6662, 0.0572], ["Si", 0.8341, 0.0017, 0.0567], ["Si", 0.6681, 0.1671, 0.056], ["Si", 0.835, 0.5004, 0.0563], ["Si", 0.0025, 0.8336, 0.0562], ["Si", 0.0005, 0.3339, 0.0554], ["C", 0.1667, 0.5, 0.0703], ["C", 0.3333, 0.8333, 0.0703], ["C", 0.1667, 1.0, 0.0703], ["C", 0.3333, 0.3333, 0.0703], ["C", 0.5, 0.6667, 0.0703], ["C", 0.5, 0.1667, 0.0703], ["C", 0.6667, 0.5, 0.0703], ["C", 0.8333, 0.8333, 0.0703], ["C", 0.6667, 1.0, 0.0703], ["C", 0.8333, 0.3333, 0.0703], ["C", 0.0, 0.6667, 0.0703], ["C", 0.0, 0.1667, 0.0703], ["Si", 0.1667, 0.5, 0.1126], ["Si", 0.3333, 0.8333, 0.1126], ["Si", 0.1667, 1.0, 0.1126], ["Si", 0.3333, 0.3333, 0.1126], ["Si", 0.5, 0.6667, 0.1126], ["Si", 0.5, 0.1667, 0.1126], ["Si", 0.6667, 0.5, 0.1126], ["Si", 0.8333, 0.8333, 0.1126], ["Si", 0.6667, 1.0, 0.1126], ["Si", 0.8333, 0.3333, 0.1126], ["Si", 0.0, 0.6667, 0.1126], ["Si", 0.0, 0.1667, 0.1126], ["C", 0.1667, 0.6667, 0.1267], ["C", 0.3333, 0.0, 0.1267], ["C", 0.1667, 0.1667, 0.1267], ["C", 0.3333, 0.5, 0.1267], ["C", 0.5, 0.8333, 0.1267], ["C", 0.5, 0.3333, 0.1267], ["C", 0.6667, 0.6667, 0.1267], ["C", 0.8333, 0.0, 0.1267], ["C", 0.6667, 0.1667, 0.1267], ["C", 0.8333, 0.5, 0.1267], ["C", 0.0, 0.8333, 0.1267], ["C", 0.0, 0.3333, 0.1267], ["Si", 0.1667, 0.6667, 0.1689], ["Si", 0.3333, 0.0, 0.1689], ["Si", 0.1667, 0.1667, 0.1689], ["Si", 0.3333, 0.5, 0.1689], ["Si", 0.5, 0.8333, 0.1689], ["Si", 0.5, 0.3333, 0.1689], ["Si", 0.6667, 0.6667, 0.1689], ["Si", 0.8333, 0.0, 0.1689], ["Si", 0.6667, 0.1667, 0.1689], ["Si", 0.8333, 0.5, 0.1689], ["Si", 0.0, 0.8333, 0.1689], ["Si", 0.0, 0.3333, 0.1689], ["C", 1.0, 0.5, 0.1829], ["C", 0.1667, 0.8333, 0.1829], ["C", 0.0, 0.0, 0.1829], ["C", 0.1667, 0.3333, 0.1829], ["C", 0.3333, 0.6667, 0.1829], ["C", 0.3333, 0.1667, 0.1829], ["C", 0.5, 0.5, 0.1829], ["C", 0.6667, 0.8333, 0.1829], ["C", 0.5, 1.0, 0.1829], ["C", 0.6667, 0.3333, 0.1829], ["C", 0.8333, 0.6667, 0.1829], ["C", 0.8333, 0.1667, 0.1829], ["Si", 1.0, 0.5, 0.2252], ["Si", 0.1667, 0.8333, 0.2252], ["Si", 0.0, 0.0, 0.2252], ["Si", 0.1667, 0.3333, 0.2252], ["Si", 0.3333, 0.6667, 0.2252], ["Si", 0.3333, 0.1667, 0.2252], ["Si", 0.5, 0.5, 0.2252], ["Si", 0.6667, 0.8333, 0.2252], ["Si", 0.5, 1.0, 0.2252], ["Si", 0.6667, 0.3333, 0.2252], ["Si", 0.8333, 0.6667, 0.2252], ["Si", 0.8333, 0.1667, 0.2252], ["C", 0.1667, 0.6667, 0.2393], ["C", 0.3333, 0.0, 0.2393], ["C", 0.1667, 0.1667, 0.2393], ["C", 0.3333, 0.5, 0.2393], ["C", 0.5, 0.8333, 0.2393], ["C", 0.5, 0.3333, 0.2393], ["C", 0.6667, 0.6667, 0.2393], ["C", 0.8333, 0.0, 0.2393], ["C", 0.6667, 0.1667, 0.2393], ["C", 0.8333, 0.5, 0.2393], ["C", 0.0, 0.8333, 0.2393], ["C", 0.0, 0.3333, 0.2393], ["H", 0.1667, 0.6667, 0.2632], ["H", 0.3333, 0.0, 0.2632], ["H", 0.1667, 0.1667, 0.2632], ["H", 0.3333, 0.5, 0.2632], ["H", 0.5, 0.8333, 0.2632], ["H", 0.5, 0.3333, 0.2632], ["H", 0.6667, 0.6667, 0.2632], ["H", 0.8333, 0.0, 0.2632], ["H", 0.6667, 0.1667, 0.2632], ["H", 0.8333, 0.5, 0.2632], ["H", 0.0, 0.8333, 0.2632], ["H", 0.0, 0.3333, 0.2632], ["O", 0.505, 0.3339, 0.8037], ["O", 0.4877, 0.0035, 0.6526], ["O", 0.5136, 0.1352, 0.8524], ["N", 0.5942, 0.1816, 0.9141], ["O", 0.8908, 0.0523, 0.7383], ["N", 0.8546, 0.1916, 0.9578], ["Ta", 0.7736, 0.3145, 0.933], ["Ta", 0.9492, 0.3601, 0.8573], ["O", 0.978, 0.4822, 0.6488], ["N", 0.2992, 0.1284, 0.7496], ["La", 0.1228, 0.6572, 0.9226], ["O", 0.0407, 0.1062, 0.9128], ["O", 0.9845, 0.4892, 0.9608], ["N", 0.8995, 0.2851, 0.8994], ["O", 0.3322, 0.1831, 0.6502], ["N", 0.7988, 0.5739, 0.7013], ["N", 0.6386, 0.0059, 0.7717], ["Ta", 0.115, 0.9808, 0.9346], ["O", 0.7666, 0.6238, 0.865], ["O", 0.378, 0.8877, 0.7407], ["O", 0.6131, 0.5259, 0.7529], ["O", 0.5077, 0.5586, 0.8377], ["La", 0.9863, 0.8066, 0.6819], ["Ta", 0.0755, 0.0493, 0.7398], ["Ta", 0.7726, 0.1627, 0.7396], ["La", 0.1187, 0.4481, 0.7754], ["O", 0.9927, 0.993, 0.9649], ["O", 0.3265, 0.7174, 0.7922], ["La", 0.4978, 0.8142, 0.6806], ["La", 0.645, 0.0179, 0.8814], ["O", 0.5012, 0.9907, 0.9647], ["La", 0.1843, 0.8348, 0.7769], ["N", 0.3669, 0.8855, 0.9017], ["N", 0.6938, 0.8735, 0.6531], ["N", 0.3402, 0.6504, 0.9577], ["O", 0.8163, 0.1609, 0.8392], ["N", 0.1223, 0.0949, 0.6977], ["O", 0.0038, 0.581, 0.7968], ["Ta", 0.9048, 0.6137, 0.8306], ["O", 0.6586, 0.2586, 0.7422], ["La", 0.4654, 0.12, 0.7091], ["O", 0.9194, 0.2879, 0.7109], ["O", 0.2865, 0.0577, 0.8101], ["La", 0.7337, 0.6639, 0.9235], ["O", 0.8488, 0.6786, 0.9653], ["La", 0.3158, 0.6221, 0.847], ["Ta", 0.6875, 0.7563, 0.8555], ["N", 0.4784, 0.6838, 0.7295], ["O", 0.6003, 0.7401, 0.7875], ["O", 0.0833, 0.7951, 0.8332], ["Ta", 0.4343, 0.4868, 0.7336], ["N", 0.3515, 0.4286, 0.7739], ["O", 0.7953, 0.4777, 0.912], ["O", 0.804, 0.6501, 0.6468], ["O", 0.5105, 0.5119, 0.9644], ["Ta", 0.653, 0.4839, 0.6733], ["O", 0.6512, 0.0467, 0.7062], ["N", 0.1799, 0.8639, 0.9583], ["O", 0.5062, 0.5153, 0.6494], ["O", 0.8756, 0.2696, 0.7761], ["O", 0.6634, 0.3369, 0.6506], ["O", 0.0255, 0.829, 0.9078], ["N", 0.7002, 0.8279, 0.8935], ["O", 0.0793, 0.5692, 0.8683], ["Ta", 0.4841, 0.8101, 0.7632], ["O", 0.0848, 0.5852, 0.738], ["O", 0.187, 0.4443, 0.9101], ["O", 0.9899, 0.9822, 0.6474], ["La", 0.1108, 0.5071, 0.6891], ["N", 0.1852, 0.3299, 0.9609], ["Ta", 0.3462, 0.4937, 0.9384], ["La", 0.8858, 0.0932, 0.676], ["O", 0.332, 0.1488, 0.9624], ["O", 0.1128, 0.3976, 0.831], ["La", 0.8416, 0.0148, 0.7989], ["La", 0.6398, 0.2035, 0.8076], ["Ta", 0.2637, 0.2735, 0.6792], ["O", 0.6723, 0.3349, 0.9661], ["O", 0.2859, 0.0911, 0.9086], ["La", 0.5868, 0.3674, 0.8755], ["O", 0.8569, 0.8951, 0.8375], ["N", 0.8055, 0.4046, 0.8429], ["O", 0.2444, 0.3971, 0.7116], ["O", 0.0979, 0.1506, 0.7817], ["La", 0.8426, 0.5407, 0.7507], ["Ta", 0.3053, 0.2147, 0.7858], ["Ta", 0.4127, 0.0298, 0.9313], ["O", 0.3103, 0.6485, 0.6507], ["La", 0.2547, 0.9745, 0.8616], ["O", 0.5504, 0.8292, 0.8447], ["Ta", 0.0243, 0.2529, 0.9299], ["Ta", 0.5722, 0.55, 0.7958], ["N", 0.0137, 0.8536, 0.7425], ["O", 0.1556, 0.818, 0.6507], ["N", 0.1441, 0.3122, 0.6527], ["N", 0.4736, 0.3697, 0.6998], ["O", 0.478, 0.4966, 0.9066], ["N", 0.7721, 0.614, 0.8025]]}, "definitions": "The barrier for holes is the channel's valence edge less the insulator's, and that for electrons is the insulator's conduction edge less the channel's. By our own rule, the glass's valence edge passes over one filled level for every 20 anions, which in oxides usually puts it 0.2 to 0.7 eV under the highest, and with nitrogen can put it further. Its conduction edge passes over up to as many empty levels that are spread over fewer than ten atoms.", "run_times": ["r²SCAN and HSE06 on the channel's crystal (8 atoms): 8 s on 16 vCPUs (Intel Xeon).", "melt, quench and vibrations of the glass with PET-MAD, 6 runs (93 atoms): 2,244 to 2,349 s each on 4 vCPUs (AMD EPYC).", "r²SCAN relaxation of the glass in the DFT code, 6 runs (93 atoms): 164 to 508 s each on 16 vCPUs (AMD EPYC, Intel Xeon).", "levels of the glass in the DFT code, once with HSE06 and twice with dielectric-dependent PBE0, 6 runs (93 atoms): 208 to 1,402 s each on 16 vCPUs (AMD EPYC, Intel Xeon).", "melt and quench of the insulator on the channel with PET-MAD, 10 runs (266 atoms): 954 to 1,816 s each on 16 vCPUs (AMD EPYC).", "r²SCAN relaxation of the stack in the DFT code, 10 runs (362 atoms): 222 to 765 s each on 16 vCPUs (Intel Xeon)."]}